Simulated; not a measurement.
{"series": "The hop of an interstitial Co in crystals with a gap, at the charge +1", "what_changes": "the host", "about": "These values are gathered from the members' own records, and the series may have further members that aren't given here. A pair of members is compared in the methods that have both. The methods disagree on it if two put it in opposite orders, each by more than any stated margin, and it's otherwise too close to tell if one is within that margin. Signs are counted likewise. A percentage is null where the mean size is within the margin. Agreement between methods doesn't show that they're right.", "quantities": [{"quantity": "the migration volume, in Å³", "methods_and_checks": ["Plane-wave PAW DFT, from supercells' stresses, with each method on its own lattice. This kind missed its check against measurements. The main methods missed five measured migration volumes, all small, by 93% of their mean size on average. Only one was in a host with a gap, germanium, where r²SCAN has the right sign but over twice the size. No saddle's anisotropy was checked. A migration volume can depend on the supercell's size, mostly in oxides and Ge. In r²SCAN a larger supercell changed 13 of 77 migration volumes by over 10% and 0.5 Å³, with a median of 19% among those. Ten of them were among the 32 in oxides, and two among the five in Ge."], "members": [{"member": "3C-SiC", "r²SCAN": 3.8, "HSE06": 3.3, "PBEsol": 3.7}, {"member": "4H-SiC", "r²SCAN": 6.2, "HSE06": 6.1, "PBEsol": 6.2}, {"member": "SiGe ordered as zinc blende", "r²SCAN": 4.0, "PBEsol": 0.4}, {"member": "bixbyite Sc2O3"}, {"member": "bixbyite Y2O3"}, {"member": "diamond", "r²SCAN": 1.2, "HSE06": 1.7}, {"member": "fluorite-type CaF2", "r²SCAN": 14.3, "HSE06": 15.3, "PBEsol": 14.1}, {"member": "hexagonal La2O3"}, {"member": "orthorhombic Si2N2O"}, {"member": "rhombohedral LaAlO3", "note": "By the search, a change of spin on the way could lower the barrier."}, {"member": "rock-salt MgO"}, {"member": "silicon", "PBEsol": 1.5}, {"member": "wurtzite AlN", "r²SCAN": 6.6, "HSE06": 6.5, "PBEsol": 6.7}, {"member": "wurtzite BeO"}, {"member": "zinc-blende BAs", "HSE06": 3.8, "PBEsol": 3.3}, {"member": "zinc-blende BN", "r²SCAN": 1.4, "HSE06": 2.4, "PBEsol": 1.2}, {"member": "zinc-blende GaP", "r²SCAN": 5.0, "HSE06": 5.1, "PBEsol": 4.7}, {"member": "zinc-blende ZnS", "r²SCAN": 6.5, "HSE06": 6.6, "PBEsol": 6.7}, {"member": "zinc-blende ZnSe", "r²SCAN": 7.1, "HSE06": 7.3, "PBEsol": 7.3}, {"member": "α-Al2O3"}]}]}